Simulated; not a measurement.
{"series": "HI* → H* + I* on Mo(110)", "what_changes": "the layer that covers the face", "about": "These values are gathered from the members' own records, and the series may have further members that aren't given here. A pair of members is compared in the methods that have both. The methods disagree on it if two put it in opposite orders, each by more than any stated margin, and it's otherwise too close to tell if one is within that margin. Signs are counted likewise. A percentage is null where the mean size is within the margin. Agreement between methods doesn't show that they're right.", "quantities": [{"quantity": "the top above the free molecule, in eV", "methods_and_checks": ["Plane-wave PAW DFT. rev-vdW-DF2 made the structures and vibrations, from starts that learned potentials proposed, and r²SCAN+rVV10, optB88-vdW and RPBE are single points on those structures. optB88-vdW is close kin to rev-vdW-DF2, so their agreement shows little. RPBE has no dispersion, so it binds large fragments too weakly, to the slab and to each other. A star marks what is adsorbed. Energies are electronic, with no zero-point energy unless they say so. PET-MAD ran with D3 dispersion. A covered cell keeps its whole layer, and no barrier to getting through that is counted. Against 15 barriers of small molecules on Ru, Rh, Ir and NiAl, derived from measurements (three are those of functionals that match molecular beams, one of them RPBE), the mean absolute error was 0.41 eV (46% of the mean size) in rev-vdW-DF2, 0.50 (55%) in r²SCAN+rVV10, 0.35 (39%) in optB88-vdW and 0.16 (18%) in RPBE. On average rev-vdW-DF2 put the 7 from the gas 0.56 eV (77%) too low, the 5 splittings on the surface 0.29 eV (31%) too low and the 3 recombinations 0.28 eV (22%) too high. In rev-vdW-DF2, 29 differences between them of over 0.2 eV (0.87 on average) were 58% off, and 86% had the right sign. So rev-vdW-DF2 missed our pass mark (0.2 eV and 25%, with differences under 50% off and 85% right in sign). RPBE met it. Trends between faces are barely tested. No measured case had a halogen, a precursor or a large ligand, or was on Mo or a silicide. That check is of clean faces. Among spectators only two values were checked, water's binding among O on Ru and CO's barrier to burning among O on Rh (with 0.44 of a layer, against the measured 0.5), and the mean absolute error was 0.18 eV (20% of the mean size) in rev-vdW-DF2, 0.33 (37%) in r²SCAN+rVV10, 0.18 (21%) in optB88-vdW and 0.27 (30%) in RPBE. These are too few for a pass."], "members": [{"member": "none", "note": "The saddle's mode hardly changes the reacting I–H distance, so it's mainly another motion, such as a turn, a slide or an approach to the slab.", "rev-vdW-DF2": -0.89, "r²SCAN+rVV10": -0.99, "optB88-vdW": -0.86, "RPBE": -0.27}, {"member": "PhMe*, 2 in the cell, or 1.1 a nm² (PhMe is toluene, C7H8)", "note": "Its own record lists doubts.", "rev-vdW-DF2": -0.81, "r²SCAN+rVV10": -0.9, "optB88-vdW": -0.79, "RPBE": -0.16}, {"member": "C6H6*, 3 in the cell, or 1.7 a nm² (C6H6 is benzene, C6H6)", "note": "Its own record lists doubts.", "rev-vdW-DF2": -0.89, "r²SCAN+rVV10": -0.95, "optB88-vdW": -0.87, "RPBE": -0.15}, {"member": "PhEt*, 3 in the cell, or 1.7 a nm² (PhEt is ethylbenzene, C8H10)", "note": "The saddle's mode hardly changes the reacting I–H distance, so it's mainly another motion, such as a turn, a slide or an approach to the slab. Its own record lists doubts.", "rev-vdW-DF2": -0.83, "r²SCAN+rVV10": -0.9, "optB88-vdW": -0.82, "RPBE": 0.02}, {"member": "CH2CHCHCH2*, 2 in the cell, or 1.8 a nm²", "note": "The saddle's mode hardly changes the reacting I–H distance, so it's mainly another motion, such as a turn, a slide or an approach to the slab. Its own record lists doubts. ", "rev-vdW-DF2": -0.71, "r²SCAN+rVV10": -0.79, "optB88-vdW": -0.73, "RPBE": -0.08}, {"member": "(Cp)*, 4 in the cell, or 2.3 a nm² (Cp is cyclopentadienyl, C5H5)", "note": "The saddle's mode hardly changes the reacting I–H distance, so it's mainly another motion, such as a turn, a slide or an approach to the slab. Its own record lists doubts.", "rev-vdW-DF2": -0.85, "r²SCAN+rVV10": -0.93, "optB88-vdW": -0.87}, {"member": "(EtCp)*, 4 in the cell, or 2.3 a nm² (EtCp is ethylcyclopentadienyl, C7H9)", "note": "On the lowest proposed path DFT found no saddle, and its start relaxed straight to the products. Its own record lists doubts.", "r²SCAN+rVV10": -0.6, "RPBE": 0.23}, {"member": "acac*, 4 in the cell, or 2.3 a nm² (acac is acetylacetonate, C5H7O2)", "note": "The saddle's mode hardly changes the reacting I–H distance, so it's mainly another motion, such as a turn, a slide or an approach to the slab. Its own record lists doubts. ", "r²SCAN+rVV10": -0.17, "optB88-vdW": 0.07, "RPBE": 0.89}, {"member": "CH2CHCH2*, 3 in the cell, or 2.7 a nm²", "note": "Its own record lists doubts.", "rev-vdW-DF2": -0.48, "r²SCAN+rVV10": -0.5, "optB88-vdW": -0.5, "RPBE": 0.26}, {"member": "(CH3)3CN*, 5 in the cell, or 2.9 a nm²", "note": "The saddle's mode hardly changes the reacting I–H distance, so it's mainly another motion, such as a turn, a slide or an approach to the slab. Its own record lists doubts.", "r²SCAN+rVV10": -0.65, "optB88-vdW": -0.53, "RPBE": 0.52}, {"member": "PF3*, 4 in the cell, or 3.6 a nm²", "note": "The saddle's mode hardly changes the reacting I–H distance, so it's mainly another motion, such as a turn, a slide or an approach to the slab. Its own record lists doubts.", "rev-vdW-DF2": -0.99, "r²SCAN+rVV10": -0.98, "optB88-vdW": -1.01, "RPBE": -0.4}, {"member": "N(CH3)2*, 5 in the cell, or 4.5 a nm²", "note": "The saddle's mode hardly changes the reacting I–H distance, so it's mainly another motion, such as a turn, a slide or an approach to the slab. Its own record lists doubts. ", "rev-vdW-DF2": -0.17, "r²SCAN+rVV10": -0.23, "optB88-vdW": -0.22, "RPBE": 0.86}, {"member": "Br*, 7 in the cell, or 6.2 a nm²", "note": "The saddle's mode hardly changes the reacting I–H distance, so it's mainly another motion, such as a turn, a slide or an approach to the slab. Its own record lists doubts.", "r²SCAN+rVV10": -0.57, "optB88-vdW": -0.53, "RPBE": 0.28}, {"member": "I*, 7 in the cell, or 6.2 a nm²", "note": "Its own record lists doubts.", "rev-vdW-DF2": -0.2, "r²SCAN+rVV10": -0.19, "optB88-vdW": -0.17, "RPBE": 0.76}, {"member": "F*, 12 in the cell, or 10.7 a nm²", "note": "The saddle's mode hardly changes the reacting I–H distance, so it's mainly another motion, such as a turn, a slide or an approach to the slab. Its own record lists doubts. ", "rev-vdW-DF2": -0.62, "r²SCAN+rVV10": -0.59, "optB88-vdW": -0.64}, {"member": "O*, 12 in the cell, or 10.7 a nm²", "note": "The saddle's mode hardly changes the reacting I–H distance, so it's mainly another motion, such as a turn, a slide or an approach to the slab. Its own record lists doubts. ", "r²SCAN+rVV10": -0.62, "RPBE": 0.2}, {"member": "CO*, 14 in the cell, or 12.5 a nm²", "note": "The saddle's mode hardly changes the reacting I–H distance, so it's mainly another motion, such as a turn, a slide or an approach to the slab. Its own record lists doubts.", "rev-vdW-DF2": 0.54, "r²SCAN+rVV10": 0.23, "optB88-vdW": 0.71, "RPBE": 2.1}]}]}